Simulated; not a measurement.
{"formula": "Rb2Sc2TiS6", "space_group": "C2/m", "property": "orbital make-up of the electronic states", "method": {"name": "r²SCAN+rVV10, with Löwdin's projections of the states", "program": "our DFT code", "known_error": "In our tests on 61 crystals, our DFT code and VASP agreed within 0.05 eV on a centre and 1 point on a share nine times in ten, but another choice of orbitals often changes a share by 10 to 60% of itself, and typically moves a centre by 0.1 eV, or by 0.3 for an early metal's d and 0.7 for a metal's p."}, "notes": ["Our DFT code projects the states on free atoms' orbitals, made orthogonal by Löwdin's method, and our own script averages over energy, so counts and shares are approximate.", "A shell's centre is the mean energy of the middle 80% of its filled states, over all its element's atoms, and its marks are the means around their 10% and 90% points. Its count includes its share of the bonds, so a formally empty shell has one too.", "Energies are from the valence-band top, and states are counted down to −17 eV. A shell may have gaps between its marks, so its centre is a mean and needn't be a level. Weight in a distant band can pull a mark far out, and the centre too.", "The shares of the highest filled and the lowest empty state are means over any states that are degenerate with them. Those within 0.3 eV can differ, since a flatter band nearby can outweigh that state.", "The rest of the states lies in shells that aren't named, such as most elements' outer s, or in no orbital, as between the atoms. Most metals' empty p shells aren't projected on, so their neighbours' counts and shares take in part of that weight.", "The d shell of Sc is wide enough to take in part of the neighbours' states, so its weight in the filled states can be too high.", "These states are calculated without spin–orbit coupling, which would split Rb 4p.", "The remaining notes are on the crystal's structure and ground state.", "The gap in r²SCAN+rVV10 is typically 20 to 30% too narrow, by our tests."], "structure": {"cell": {"a": 6.378, "b": 11.01, "c": 8.037, "beta": 105.91}, "sites": [["Rb", "4g", 0, 0.17, 0], ["Sc", "4h", 0, 0.3329, 0.5], ["Ti", "2c", 0, 0, 0.5], ["S", "4i", 0.2578, 0, 0.3207], ["S", "8j", 0.2227, 0.1586, 0.6804]], "relaxed_in": "r²SCAN+rVV10", "starting_structure": "a calculated one from the Alexandria database"}, "values": {"filled_shells": {"Rb 4p": {"electrons_per_atom": 6.0, "centre_eV": -10.72, "lower_mark_eV": -11.4, "upper_mark_eV": -10.5}, "Sc 3d": {"electrons_per_atom": 1.6, "centre_eV": null, "lower_mark_eV": null, "upper_mark_eV": -1.3}, "Ti 3d": {"electrons_per_atom": 2.5, "centre_eV": null, "lower_mark_eV": null, "upper_mark_eV": -1.8}, "S 3p": {"electrons_per_atom": 4.9, "centre_eV": -2.18, "lower_mark_eV": -3.6, "upper_mark_eV": -0.8}}, "shares_within_0.3_eV_of_the_valence_band_top_percent": {"S 3p": 94, "Sc 3d": 3, "Ti 3d": 2, "the rest": 2}, "shares_within_0.3_eV_of_the_conduction_band_bottom_percent": {"Ti 3d": 73, "S 3p": 11, "Sc 3d": 10, "the rest": 5}, "shares_of_the_highest_filled_state_percent": {"S 3p": 98, "the rest": 1}, "shares_of_the_lowest_empty_state_percent": {"Ti 3d": 63, "Sc 3d": 17, "S 3p": 11, "the rest": 9}}, "ground_state": {"method": "r²SCAN+rVV10", "program": "our DFT code", "energy_above_hull_meV_per_atom": 9, "magnetic_order": "none"}, "notes_on_the_results": {"notes": ["Part of Sc 3d lies far down, among the s bands, which pull its lower mark down to −9.4 eV, and can pull its centre too, which comes out at −2.73 eV, so neither is given as a value.", "Part of Ti 3d lies far down, among the s bands, which pull its lower mark down to −7.0 eV, and can pull its centre too, which comes out at −2.76 eV, so neither is given as a value.", "The highest energy at which Rb 4p holds most of the states is −10.33 eV, and the next band begins 6.05 eV above that."]}, "run_times": {"this_property": ["Our DFT code, r²SCAN+rVV10 single point with density of states (11 atoms, 100 k-points, 847-point k-mesh for the density of states): 42 s on 16 vCPUs (Intel Xeon)."]}}